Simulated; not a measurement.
{"step": "HCOOH* + Cl* → HCOO* + HCl*", "face": "Co(0001)", "about": "Part of a network of reactions for the thermal atomic layer deposition of Co on itself. The slab was cut from the crystal at rev-vdW-DF2's lattice (a = 2.478, c = 4.003 Å), and is 6.0 Å thick, with its lowest 50% of atoms held. It's a magnet in rev-vdW-DF2, with up to 1.7 μB on an atom, and the learned potentials that proposed its structures take no spin. In rev-vdW-DF2's tests of this slab with Cl, CO and an adatom, a finer k-mesh than the energies' moved an energy of adsorption by up to 0.02 eV (1.2%), a wider cell (where the site was the same) by 0.01 eV (0.7%), and more held layers by 0.02 eV (0.9%), where the percentages are of those energies' mean size. r²SCAN+rVV10 makes the clean slab a stronger magnet than rev-vdW-DF2 does (1.80 μB an atom against 1.67), and can stand apart on it: counted from CH₄ and H₂, it puts a C atom 0.67 eV higher, against at most 0.13 on the pure metals without spin.", "method": "Plane-wave PAW DFT in our DFT code. rev-vdW-DF2 made the structures and vibrations, from starts that learned potentials proposed, and r²SCAN+rVV10, optB88-vdW and RPBE are single points on those structures. optB88-vdW is close kin to rev-vdW-DF2, so their agreement shows little, and RPBE has no dispersion, so it binds large fragments too weakly. A star marks what is adsorbed. Each fragment is alone in its cell on a clean face, where a film that grows is crowded and rough. Energies are electronic, with no zero-point energy unless they say so. The slab is Co64, with its lowest 32 atoms held, in a cell of 0.85 nm² by 22.5 Å, with a dipole correction. Its k-mesh is 2×2 shifted for structures and 3×3 shifted for energies, which are extrapolated from a Gaussian smearing of 0.2 eV. Each energy had a search for lower electronic states. rev-vdW-DF2's also tested for a magnet, and the other methods have spin only where it found one. Wavenumbers are with the slab held still, so by the reduced mass the stretch of a bond to one of its atoms is too low, by up to about half where that atom is much the lighter. Reactants and products are each at their lowest found, and apart, from runs that aren't among those timed here. Atoms count as bonded within 1.22 times the sum of their covalent radii plus 0.1 Å, and hollows of different stacking aren't told apart.", "search": "The learned potential PET-MAD began 18 scans and 40 guesses with the bonds half made, and refined the lowest, which it also tried at 24 other places. Another learned potential climbed from 32 copies of the lowest tops. A second search began from a low pose of HCOOH* that DFT had relaxed. DFT tried 2 of the lowest paths, and a lower one may exist. Moves between sites and conformers are taken to be faster than the step. One calculator jumped between all these structures, which is the likely cause of any warning on its trajectory's energy.", "known_errors": ["Against 15 barriers of small molecules on Ru, Rh, Ir and NiAl, derived from measurements (three are those of functionals that match molecular beams, one of them RPBE), the mean absolute error was 0.41 eV (46% of the mean size) in rev-vdW-DF2, 0.50 (55%) in r²SCAN+rVV10, 0.35 (39%) in optB88-vdW and 0.16 (18%) in RPBE. On average rev-vdW-DF2 put the 7 from the gas 0.56 eV (77%) too low, the 5 splittings on the surface 0.29 eV (31%) too low and the 3 recombinations 0.28 eV (22%) too high. In rev-vdW-DF2, 29 differences between them of over 0.2 eV (0.87 on average) were 58% off, and 86% had the right sign. So rev-vdW-DF2 missed our pass mark (0.2 eV and 25%, with differences under 50% off and 85% right in sign). RPBE met it. Trends between faces are barely tested. No measured case had a halogen, a precursor or a large ligand, or was on Mo or a silicide.", "A random 162 steps were searched again on PET-MAD alone, about three times as hard and from another seed. In rev-vdW-DF2 its top was over 0.1 eV lower (about 14% of a typical barrier) in 24, and that much higher in 11. Only 10 of the lower ones were converged saddles that lead to the products, and those were at most 0.5 eV lower.", "As a test of the program alone, VASP made r²SCAN+rVV10 single points on the same structures for 1099 steps of smaller fragments without spin. Its barriers differed from our DFT code's by a mean 0.004 eV (0.6% of their mean size), and by at most 0.03."], "outcome": "The top is a saddle that was converged on DFT's forces, with a negative curvature along its mode. DFT relaxations from its two sides gave the structures before and after it. Those could stop at 0.05 eV/Å, so either may be a shelf and no true minimum.", "top_above_the_reactants_eV": {"rev-vdW-DF2": 0.97, "r²SCAN+rVV10": 1.16, "optB88-vdW": 0.87, "RPBE": 0.86, "range": "0.30 eV, 31% of their mean size (0.29 eV without RPBE)"}, "reaction_energy_eV": {"rev-vdW-DF2": 0.98, "r²SCAN+rVV10": 1.16, "optB88-vdW": 0.91, "RPBE": 0.96, "range": "0.25 eV, 25% of their mean size (0.25 eV without RPBE)", "signs": "agree"}, "rates": {"about": "By transition-state theory, at kT/h over the highest in free energy of the top and the two sides, with no tunnelling, diffusion or count of equivalent paths. Where two fragments meet, a constant is per site, and is to be multiplied by both coverages. The adsorbate's atoms vibrate harmonically on a rigid slab, with imaginary modes and those under 50 cm⁻¹ raised to that, which understates the entropy of what is loosely bound.", "°C": [200, 300, 400], "forward": {"rev-vdW-DF2_zero_point_change_to_the_top_eV": -0.12, "rev-vdW-DF2_prefactor_over_the_top_at_300_°C_per_s": "7.9e+13", "log10_rate_constant_per_s": {"rev-vdW-DF2": [4.7, 6.4, 7.6], "r²SCAN+rVV10": [2.7, 4.7, 6.2], "optB88-vdW": [5.5, 7.2, 8.3], "RPBE": [5.0, 6.7, 8.0], "range": [2.8, 2.5, 2.1], "range_without_RPBE": [2.8, 2.5, 2.1]}}, "backward": {"rev-vdW-DF2_zero_point_change_to_the_top_eV": -0.01, "rev-vdW-DF2_prefactor_over_the_top_at_300_°C_per_s": "5.3e+12", "log10_rate_constant_per_s": {"rev-vdW-DF2": [12.9, 12.9, 12.9], "r²SCAN+rVV10": [12.8, 12.8, 12.8], "optB88-vdW": [13.0, 13.1, 13.1], "RPBE": [13.0, 13.1, 13.1], "range": [0.2, 0.3, 0.3], "range_without_RPBE": [0.2, 0.3, 0.3]}}}, "in_rev-vdW-DF2": {"apart": {"HCOOH*": "O to 1 Co", "Cl*": "Cl to 3 Co", "HCl*": "Cl to 1 Co", "HCOO*": "O to 1 Co (×2)"}, "along_the_path": {"before": {"eV_against_the_top_on_the_structures_mesh": -0.69, "parting_O4–H5_Å": 0.99, "forming_H5–Cl6_Å": 2.28, "bonded": "O to 1 Co (×2); Cl to 3 Co"}, "top": {"eV_against_the_top_on_the_structures_mesh": 0.0, "parting_O4–H5_Å": 2.76, "forming_H5–Cl6_Å": 1.3, "bonded": "O to 1 Co (×2)"}, "after": {"eV_against_the_top_on_the_structures_mesh": -0.03, "parting_O4–H5_Å": 3.21, "forming_H5–Cl6_Å": 1.33, "bonded": "O to 1 Co (×2)"}}, "at_the_top": {"bonds_to_the_slab_Å": {"O1–Co(s)": [1.97], "O4–Co(s)": [1.98]}, "own_bonds_Å": {"O1–C2": 1.27, "C2–H3": 1.1, "C2–O4": 1.27, "H5–Cl6": 1.3}, "bader_charge_e": -0.66, "bader_charges_e": {"O1": -1.14, "C2": 1.57, "H3": 0.08, "O4": -1.15, "H5": 0.28, "Cl6": -0.3}, "work_function_eV": {"clean": 5.21, "with_it": 4.97}, "d_band_centre_of_the_bonded_atoms_when_clean_eV": -1.39, "moment_of_the_cell_μB": {"clean": 106.89, "with_it": 106.87}, "largest_move_of_a_slab_atom_Å": 0.12, "wavenumbers_cm-1": "181i 17 28 46 77 107 114 132 307 314 319 741 962 1302 1318 1480 2684 2959", "structure_Å": "O1 0.00 0.00 2.08; C2 0.54 0.99 2.65; H3 0.54 0.98 3.76; O4 1.09 1.98 2.09; H5 -0.91 3.82 2.58; Cl6 -1.98 3.49 3.24; Co(s) -0.11 -0.09 0.11; Co(s) 1.15 2.11 0.11"}}, "notes": ["In optB88-vdW, RPBE the top lies below the reactants or the products, so the barrier is only the rise to the higher of those."], "run_times": ["a search for a fragment's poses with the learned potential PET-MAD (69 atoms): 400 s on 16 vCPUs (AMD EPYC).", "a search for a step's saddles with the learned potential PET-MAD, 2 runs (70 atoms): 2,269 to 2,891 s each on 16 vCPUs (Intel Xeon).", "rev-vdW-DF2 search for a saddle and its ends in our DFT code, with the learned potential PET-MAD choosing the steps, 4 runs (70 atoms): 178 to 4,506 s each on 16 vCPUs (AMD EPYC, Intel Xeon).", "rev-vdW-DF2 relaxation of a slab in our DFT code (64 atoms): 82 s on 16 vCPUs (Intel Xeon).", "rev-vdW-DF2 single point on a slab in our DFT code, with a search for lower electronic states, 3 runs (64 to 70 atoms): 138 to 305 s each on 16 vCPUs (Intel Xeon).", "r²SCAN+rVV10 single point on a slab in our DFT code, with a search for lower electronic states, 2 runs (64 to 70 atoms): 241 to 614 s each on 16 vCPUs (AMD EPYC, Intel Xeon).", "optB88-vdW single point on a slab in our DFT code, with a search for lower electronic states, 2 runs (64 to 70 atoms): 237 to 277 s each on 16 vCPUs (AMD EPYC, Intel Xeon).", "RPBE single point on a slab in our DFT code, with a search for lower electronic states, 2 runs (64 to 70 atoms): 124 to 315 s each on 16 vCPUs (AMD EPYC, Intel Xeon).", "searches for saddles and their ends with a learned potential, and not DFT (70 atoms): 14 s on one shared H100.", "rev-vdW-DF2 relaxation of a held top in our DFT code, with the learned potential PET-MAD choosing the steps (70 atoms): 138 s on 16 vCPUs (Intel Xeon).", "rev-vdW-DF2 force constants of an adsorbate by finite differences in our DFT code (70 atoms): 1,101 s on 16 vCPUs (Intel Xeon)."]}